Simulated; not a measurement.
{"formula": "ICl", "space_group": "P2_1/c", "property": "a structure, formation energy and energy above competing phases from up to four learned potentials", "method": {"name": "a look by learned potentials, starting from the crystal as relaxed in r²SCAN+rVV10", "program": "UPET 0.3.1; MACE 0.3.16; ASE 3.30", "run_in": "the learned potential PET-MAD", "as_run": ["Learned potentials relaxed the crystal again, with its symmetry kept, so the structure and all values here come from their relaxations and not from DFT's. They give no moments and no gap. This is PET-MAD's structure."], "in_general": "Up to four learned potentials, and not DFT, relax the crystal, its elements and its likeliest competing phases: PET-MAD 1.6 and PET-OMATPES, which learned r²SCAN, and PET-OMat and MACE-MPA-0, which learned PBE. The first that suits it gives the values. None has dispersion or tells magnetic orders apart. For nine in ten dense, nonmagnetic crystals, volume was within 1% of r²SCAN's, and energy above competing phases within 25 meV per atom. ASE relaxes each structure, and our own scripts compare their energies. A gas is taken as a solid, with a fixed correction to r²SCAN's gas in the potentials that learned that functional.", "caveats": ["This crystal's bonds form no network in three dimensions. If its parts are held together only weakly, the volume can be far off, since the energy then changes little with the gaps between them and no potential has dispersion."]}, "notes": ["potential | learned from | space group | volume (Å³ per atom) | formation energy (eV per atom) | height above the lowest mixture (meV per atom) | height above the formula's lowest other listed structure (meV per atom)", "Fixed settings of the potentials' relaxations of a crystal and its competing phases, unless a run says otherwise: BFGS moves the atoms and the cell together, in steps of up to 0.15 Å, until the forces are under 0.003 eV/Å or ten energies in a row lie within 0.04 meV per atom. It stops after 300 steps, or fewer in a cell of over 20 atoms, and has then settled only if its energy moved by under 2 meV per atom in the last fifth of those steps."], "caution": "Some of these results are doubtful; see the notes after them.", "structure": {"cell": {"a": 11.873, "b": 4.282, "c": 11.72, "beta": 116.43}, "sites": [["I", "4e", 0.1859, 0.1255, 0.1104], ["I", "4e", 0.2933, 0.6259, 0.8667], ["Cl", "4e", 0.091, 0.1452, 0.3835], ["Cl", "4e", 0.4679, 0.6461, 0.3455]], "relaxed_in": "r²SCAN+rVV10", "starting_structure": "a measured one from the Crystallography Open Database"}, "values": {"volume_in_a_learned_potential_at_its_own_relaxed_structure_in_Å³_per_atom": 36.73, "formation_energy_in_a_learned_potential_at_its_own_relaxed_structures_in_eV_per_atom": -0.205, "energy_above_competing_phases_in_a_learned_potential_at_its_own_relaxed_structures_in_meV_per_atom": -5}, "notes_on_the_results": {"notes": ["Learned potentials relaxed the crystal again, with its symmetry kept, so the structure and all values here come from their relaxations and not from DFT's. They give no moments and no gap. This is PET-MAD's structure.", "Relaxed ICl: space group P2_1/c, 16 atoms in the primitive cell, 36.73 Å³ per atom, 3.67 g/cm³", "{\"group\": \"P2_1/c\", \"cell\": {\"a\": 12.385, \"b\": 4.406, \"c\": 11.857, \"beta\": 114.72}, \"sites\": [[\"I\", \"4e\", 0.185, 0.1368, 0.113], [\"I\", \"4e\", 0.2902, 0.5892, 0.8647], [\"Cl\", \"4e\", 0.096, 0.1576, 0.3864], [\"Cl\", \"4e\", 0.4612, 0.7001, 0.346]]}", "Neighbours: I1 has 1 Cl at 2.60 Å and 1 I at 2.89 Å (Cl–I–I 178°). I2 has 2 Cl at 2.41 and 2.75 Å and 1 I at 2.89 Å. Cl1 has 2 I at 2.60 and 2.75 Å (103° apart). Cl2 has 1 I at 2.41 Å.", "The strongest bonds, judged by their lengths, form chains, and the shortest contact between those is Cl–Cl at 3.58 Å.", "PET-MAD | r²SCAN | P2_1/c | 36.73 | −0.205 | −5 | −5", "PET-OMATPES | r²SCAN | P2_1/c | 37.48 | −0.204 | 0 | −2", "PET-OMat | PBE | P2_1/c | 46.87 | −0.160 | −5 | −1", "MACE-MPA-0 | PBE | P2_1/c | 44.44 | −0.156 | 2 | 1", "Each potential's energies are on its own scale. It relaxed the elements too, and the listed phases that were likeliest to compete: 11 compounds of other formulas and 2 other structures of this formula. In PET-MAD the energy above these competing phases is −5 meV per atom, which is the height above the mixture.", "In PET-MAD and PET-OMATPES, the lowest mixture is 50% I₃Cl (structure by analogy, space group Pmmn) and 50% ICl₃ (structure by analogy, space group P2_1/c), by atoms. In PET-OMat, it is 60% ICl₂ (from OQMD, space group P1) and 40% I₃Cl (structure by analogy, space group Pmmn), by atoms. In MACE-MPA-0, it is 50% I₂Cl (from OQMD, space group C2) and 50% ICl₂ (from OQMD, space group P1), by atoms. In each potential, the formula's lowest other listed structure is ICl (from the Materials Project, space group P2_1/c).", "In PET-OMat and MACE-MPA-0, which learned PBE, the volume is at least 18% larger than in PET-MAD and PET-OMATPES, which learned r²SCAN, where about 2% is usual. This crystal's bonds form no network in three dimensions. If its parts are held together only weakly, the volume can be far off, since the energy then changes little with the gaps between them and no potential has dispersion.", "Relaxing the crystal took 47 steps in PET-MAD, 34 steps in PET-OMATPES (from PET-MAD's result), 64 steps in PET-OMat and 60 steps in MACE-MPA-0."]}, "run_times": {"this_calculation": ["The learned potentials MACE-MPA-0, PET-MAD, PET-OMat and PET-OMATPES, relaxation in each, 18 runs: from 24 s (4 atoms) to 75 s (10 atoms) on 4 vCPUs, summing to 14 min."]}}